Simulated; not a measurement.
{"film": "amorphous CaMgSi₂O₆", "guest": "Ti", "charge": "+3", "method": "Plane-wave PAW DFT in our DFT code, at Γ, in fixed periodic cells with one added atom of the guest. Many starts were proposed by a learned potential, and r²SCAN found every structure here, with a cutoff of 330 eV, coarse grids and a held total spin. Energies are single points at those structures, with a free spin and the program's search for lower electronic states, in r²SCAN, r²SCAN+rVV10 and PBEsol at 570 eV, and in HSE06 and DD-PBE0 at 510 eV. (The cutoffs are smooth, and the program's warnings quote their upper ends, 10% higher.) Another method may prefer another site, spin or path than r²SCAN's. DD-PBE0 is PBE0 with 1/ε∞ of exact exchange, here 0.38. A full shell with a wide gap was tested for a magnetic state only in r²SCAN. There is no spin–orbit coupling, and no thermal or zero-point term. A cell's highest filled and lowest empty Kohn–Sham levels are given where they lie at the guest, shifted for its images, which can put them outside the gap.", "cells": "The film is modelled by 6 periodic cells, with no surface, which were chosen from 8 for a low energy, a wide gap and few dangling bonds. First the learned potential PET-MAD-S 1.6 quenched them from the melt at a median rate of about 70 K/ps, with springs to keep hot anions from pairing. r²SCAN, in an earlier build of our DFT code, then aged each by keeping whichever of over 100 local disturbances lowered it, and r²SCAN+rVV10 relaxed it to zero stress. This record uses 2 of them.", "check_against_measurements": "This film and charge haven't been checked. In the method's main check, which it missed, singly charged ions' barriers in SiO₂ and As₂Se₃ were about a quarter too low. Six looser comparisons were from 56% too low to 31% too high, and four disputed or doubtful measurements were missed by factors of 2 to 9.", "known_errors": "Cells' barriers scatter by a median 21% of their mean. A missed chain leaves a barrier too high, and a missed site too low. Searched twice as hard from another seed, 11 barriers under 2.8 eV moved by a mean of 7% (37% at worst). Higher ones are usually too high: 11 moved by a mean of 12% (39% at worst), mostly downwards. The RPA, at r²SCAN's structures, differed from 113 full shells' barriers by a mean of 4%, and VASP's r²SCAN from 14 barriers by 1%. In cells four times as large, 9 barriers at charge +1 moved by a mean of 1.4%, and 3 other saddles weren't found again. Real films have rarer and deeper traps, and other defects, than a few small cells do.", "film_alone": {"atoms_in_a_cell": {"Ca": 11, "Mg": 11, "O": 66, "Si": 22}, "density_g_per_cm3": 2.88, "r²SCAN_permittivity_at_Γ_as_a_median_of_three_cells": {"static": 7.91, "optical": 2.63}, "gap_at_Γ_eV": {"r²SCAN": 4.8, "r²SCAN+rVV10": 4.7, "PBEsol": 4.13, "HSE06": 5.9, "DD-PBE0": 7.95}}, "definitions": "A cell's barrier is the highest top on the lowest chain of hops found that takes the guest from its lowest site to a site at least 10 Å away, and counts from the lowest site. The search, in r²SCAN, pulled the guest from the low sites in many directions, ran elastic bands between some of them, converged the saddles that mattered, and relaxed to both sides of each. The other methods were run only at the first site and r²SCAN's one or two highest tops, so they can miss their own highest. It's that atom's own barrier, with no field and no other defect. The charge is the whole cell's, and the barrier has no correction for its images. The film's strain energy is that of its atoms as they stand, with the guest taken away, over the untouched film. Its lasting change compares the last site with the first, each emptied and relaxed. Two of the film's atoms count as bonded up to 0.33 Å over their covalent radii's sum, unless both are Si, Ge, B or P and they share two or more N, O or C neighbours. A bond is listed as broken or made only if their distance also changes by over 0.5 Å, and a metal's contacts with metals, Si or Ge aren't listed.", "this_charge's_mean_energy_over_the_stablest_at_mid-gap_eV": {"r²SCAN": 0.0, "HSE06": 0.0}, "mean_barrier_eV": {"r²SCAN": 4.09, "r²SCAN+rVV10": 4.1, "PBEsol": 3.74, "HSE06": 4.03, "DD-PBE0": 4.04}, "methods_spread_percent_of_r²SCAN's": 9, "methods_agree_on_the_cells'_order": false, "rates": {"about": "log₁₀ of the rate a second of such a move, from each method's mean barrier, with an assumed prefactor of 10¹³ a second, no field, and the film and the charge unchanged. An error of 0.2 eV is 1.5 powers of ten at 400 °C.", "100 °C": {"r²SCAN": -42.2, "r²SCAN+rVV10": -42.4, "PBEsol": -37.5, "HSE06": -41.4, "DD-PBE0": -41.6, "r²SCAN's_slowest_and_fastest_cells": [-43.3, -41.2]}, "400 °C": {"r²SCAN": -17.6, "r²SCAN+rVV10": -17.7, "PBEsol": -15.0, "HSE06": -17.2, "DD-PBE0": -17.2, "r²SCAN's_slowest_and_fastest_cells": [-18.2, -17.0]}}, "by_cell": {"cell 1": {"search": "5 paths that a learned potential proposed, 208 pulls and 8 bands met 159 sites and 36 converged saddles, in 11,548 force calls, of which the last 5,371 gained little or nothing.", "barrier_eV": {"r²SCAN": 4.01, "r²SCAN+rVV10": 4.0, "PBEsol": 3.72, "HSE06": 4.06, "DD-PBE0": 4.12}, "r²SCAN": {"lowest_site": {"film's_bonds_changed": {"broken": {"Ca–O": 10, "Mg–O": 3}, "made": {"Ca–O": 9, "Mg–O": 1}}, "neighbours_Å": "O 1.96, O 2.06, O 2.07, O 2.09, O 2.15, O 2.20", "guest's_Bader_charge_e": 2.05, "cell's_moment_μB": 1.0, "guest's_Hirshfeld_moment_μB": 0.86, "highest_filled_level": {"over_the_film's_valence_edge_eV": 1.98, "share_on_the_guest": 0.8}, "lowest_empty_level": {"over_the_film's_valence_edge_eV": 3.11, "share_on_the_guest": 0.8}, "film's_strain_energy_eV": 6.8, "atoms_within_3.6_Å_of_the_guest_xyz": "O -0.77 -1.73 0.50; O -0.15 -0.38 -2.02; O 0.62 1.97 0.03; O 1.94 -0.76 0.21; O 0.45 0.23 2.09; O -1.95 0.70 0.74; Si 2.00 -0.28 1.83; Mg -1.39 -0.74 2.45; Si -1.63 -0.95 -2.51; O -2.79 -0.29 -1.58; Ca 2.10 -1.19 -2.22; Si -3.20 0.63 -0.31; Ca -0.95 2.28 2.17; Si -0.52 -3.33 0.67; Mg -0.58 3.30 -1.16; Si 1.92 3.00 -0.04"}, "highest_top": {"distance_from_the_lowest_site_Å": 10.4, "film's_bonds_changed_since_then": {"broken": {"Ca–O": 13, "Mg–O": 4, "Si–O": 1}, "made": {"Ca–O": 13, "Mg–O": 4, "Si–O": 1}}, "neighbours_Å": "O 1.83, O 1.90, O 1.99, O 2.05", "guest's_Bader_charge_e": 1.94, "cell's_moment_μB": 1.0, "guest's_Hirshfeld_moment_μB": 0.89, "highest_filled_level": {"over_the_film's_valence_edge_eV": 0.92, "share_on_the_guest": 0.8}, "lowest_empty_level": {"over_the_film's_valence_edge_eV": 2.1, "share_on_the_guest": 0.74}, "film's_strain_energy_eV": 7.43, "atoms_within_3.6_Å_of_the_guest_xyz": "O -1.46 -0.71 0.84; O 0.90 1.51 0.71; O 1.42 -1.20 -0.71; O -1.27 -0.41 -1.56; Si -2.06 -1.42 -0.52; Mg 0.16 -1.25 -2.64; Ca 2.76 1.04 -0.79; O 1.16 0.41 -2.86; O -1.37 -2.87 -0.82; Ca 0.75 0.82 3.15; O -0.44 -1.23 3.26; Si 2.23 -2.43 -1.37; Si 1.54 3.03 1.11"}, "hops": [{"top_eV": 2.3, "neighbours_at_the_top_Å": "O 1.89, O 1.93, O 2.11, O 2.36, O 2.70", "next_site_eV": 1.71, "neighbours_there_Å": "O 1.93, O 2.04, O 2.06, O 2.26, O 2.32, O 2.32", "guest_moves_Å": 2.5, "film's_largest_move_Å": 1.9, "lesser_sites_passed": 2}, {"top_eV": 2.39, "neighbours_at_the_top_Å": "O 1.88, O 1.88, O 1.92, O 2.75", "next_site_eV": 1.05, "neighbours_there_Å": "O 1.95, O 2.00, O 2.06, O 2.12, O 2.19", "guest_moves_Å": 2.7, "film's_largest_move_Å": 3.4, "lesser_sites_passed": 4}, {"top_eV": 2.34, "neighbours_at_the_top_Å": "O 1.93, O 2.00, O 2.02, O 2.14", "next_site_eV": 0.36, "neighbours_there_Å": "O 1.94, O 2.01, O 2.03, O 2.10, O 2.11", "guest_moves_Å": 2.4, "film's_largest_move_Å": 2.3, "lesser_sites_passed": 1}, {"top_eV": 2.83, "neighbours_at_the_top_Å": "O 1.92, O 1.96, O 2.01, O 2.19, O 2.19", "next_site_eV": 1.92, "neighbours_there_Å": "O 1.90, O 1.96, O 2.05, O 2.12, O 2.25", "guest_moves_Å": 2.4, "film's_largest_move_Å": 2.1, "lesser_sites_passed": 1}, {"top_eV": 2.52, "neighbours_at_the_top_Å": "O 1.88, O 2.01, O 2.05, O 2.11, O 2.18", "next_site_eV": 1.08, "neighbours_there_Å": "O 1.94, O 2.05, O 2.06, O 2.08, O 2.20, O 2.30", "guest_moves_Å": 2.2, "film's_largest_move_Å": 2.9, "lesser_sites_passed": 2}, {"top_eV": 4.01, "neighbours_at_the_top_Å": "O 1.83, O 1.90, O 1.99, O 2.05", "next_site_eV": 2.77, "neighbours_there_Å": "O 2.04, O 2.09, O 2.09, O 2.14, O 2.15, O 2.16", "guest_moves_Å": 4.4, "film's_largest_move_Å": 1.8, "lesser_sites_passed": 4}], "film's_bonds_changed_at_the_end": {"broken": {"Ca–O": 10, "Mg–O": 3, "Si–O": 1}, "made": {"Ca–O": 11, "Mg–O": 2, "Si–O": 1}}, "lasting_change_in_the_film_eV": 0.54}}, "cell 2": {"search": "11 paths that a learned potential proposed, 1380 pulls (265 of them drawing together atoms of the film that had lost a bond) and 53 bands met 736 sites and 98 converged saddles, in 66,267 force calls, of which the last 15,097 gained little or nothing. It had gone on from a lower site that was found after it first ended.", "barrier_eV": {"r²SCAN": 4.17, "r²SCAN+rVV10": 4.2, "PBEsol": 3.75, "HSE06": 4.0, "DD-PBE0": 3.97}, "r²SCAN": {"lowest_site": {"film's_bonds_changed": {"broken": {"Ca–O": 17, "Mg–O": 14, "Si–O": 4}, "made": {"Ca–O": 20, "Mg–O": 18, "Si–O": 3}}, "neighbours_Å": "O 1.83, O 1.99, O 2.12, O 2.15, O 2.30, O 2.69", "guest's_Bader_charge_e": 1.99, "cell's_moment_μB": 1.0, "guest's_Hirshfeld_moment_μB": 0.88, "highest_filled_level": {"over_the_film's_valence_edge_eV": 1.46, "share_on_the_guest": 0.8}, "lowest_empty_level": {"over_the_film's_valence_edge_eV": 2.96, "share_on_the_guest": 0.78}, "film's_strain_energy_eV": 5.14, "atoms_within_3.6_Å_of_the_guest_xyz": "O -1.42 -0.19 -1.14; O 1.32 -1.44 -0.39; O 1.45 1.25 0.91; O 0.67 1.49 -1.39; O -1.31 1.72 0.81; O -1.26 -2.02 1.26; Si 1.73 2.23 -0.39; Mg -2.09 0.29 1.97; Mg -1.29 2.37 -1.17; O -0.35 0.35 3.02; Si 2.24 -1.47 -1.79; Si -1.91 -0.23 -2.71; Ca 3.01 -0.45 1.34; O 1.44 -0.82 -3.05; Mg 0.76 0.94 -3.39"}, "highest_top": {"distance_from_the_lowest_site_Å": 9.0, "film's_bonds_changed_since_then": {"broken": {"Ca–O": 12, "Mg–O": 6}, "made": {"Ca–O": 11, "Mg–O": 1}}, "neighbours_Å": "O 1.87, O 1.93, O 2.13, O 2.13, O 2.21, O 2.68, O 2.68, Ca 3.29", "guest's_Bader_charge_e": 1.96, "cell's_moment_μB": 1.0, "guest's_Hirshfeld_moment_μB": 0.86, "highest_filled_level": {"over_the_film's_valence_edge_eV": 0.37, "share_on_the_guest": 0.78}, "lowest_empty_level": {"over_the_film's_valence_edge_eV": 1.66, "share_on_the_guest": 0.78}, "film's_strain_energy_eV": 5.03, "atoms_within_3.6_Å_of_the_guest_xyz": "O 0.87 1.56 0.57; O -0.76 0.62 -1.66; O -0.26 -1.79 1.12; O -1.68 0.16 1.30; O -0.05 -1.77 -1.33; Si -0.90 -0.82 2.33; O 2.40 -1.02 -0.61; O 0.45 0.12 2.64; Si -0.50 -0.69 -2.56; Si -0.82 -2.65 -0.18; Si 0.53 1.76 2.18; Mg 1.56 2.70 -0.98; Ca 2.50 -1.01 1.88; O -2.35 -2.38 -0.49; Ca -2.31 2.30 -1.07; O -0.83 2.50 2.43"}, "hops": [{"top_eV": 1.1, "neighbours_at_the_top_Å": "O 1.86, O 1.94, O 1.98, O 2.15, O 2.56", "next_site_eV": 0.4, "neighbours_there_Å": "O 1.94, O 1.96, O 2.00, O 2.08, O 2.20", "guest_moves_Å": 2.6, "film's_largest_move_Å": 1.5, "lesser_sites_passed": 5}, {"top_eV": 3.91, "neighbours_at_the_top_Å": "O 1.92, O 1.93, O 2.28, O 2.32, O 2.49, O 2.54", "next_site_eV": 1.78, "neighbours_there_Å": "O 1.95, O 1.99, O 2.06, O 2.08, O 2.15, O 2.24", "guest_moves_Å": 3.9, "film's_largest_move_Å": 2.7, "lesser_sites_passed": 3}, {"top_eV": 3.53, "top_is": "the highest point of a pull or a band, as no saddle converged", "neighbours_at_the_top_Å": "O 1.84, O 1.84, O 1.95, O 2.05", "next_site_eV": 2.52, "neighbours_there_Å": "O 1.88, O 1.92, O 2.07, O 2.18, O 2.19, O 2.44", "guest_moves_Å": 1.3, "film's_largest_move_Å": 1.4}, {"top_eV": 3.09, "neighbours_at_the_top_Å": "O 1.85, O 1.98, O 2.00, O 2.02, O 2.46", "next_site_eV": 2.15, "neighbours_there_Å": "O 1.91, O 1.93, O 2.08, O 2.09, O 2.25, O 2.36", "guest_moves_Å": 1.4, "film's_largest_move_Å": 1.2, "lesser_sites_passed": 1}, {"top_eV": 2.94, "top_is": "the highest point of a pull or a band, as no saddle converged", "neighbours_at_the_top_Å": "O 1.92, O 2.00, O 2.00, O 2.25, O 2.33, O 2.44", "next_site_eV": 2.48, "neighbours_there_Å": "O 1.91, O 1.95, O 2.00, O 2.13, O 2.21", "guest_moves_Å": 1.2, "film's_largest_move_Å": 2.0, "lesser_sites_passed": 2}, {"top_eV": 4.17, "neighbours_at_the_top_Å": "O 1.87, O 1.93, O 2.13, O 2.13, O 2.21, O 2.68, O 2.68, Ca 3.29", "next_site_eV": 3.35, "neighbours_there_Å": "O 1.84, O 1.98, O 2.04, O 2.13, O 2.32, O 2.57", "guest_moves_Å": 3.1, "film's_largest_move_Å": 1.4, "lesser_sites_passed": 2}], "film's_bonds_changed_at_the_end": {"broken": {"Ca–O": 12, "Mg–O": 5}, "made": {"Ca–O": 9, "Mg–O": 2}}, "lasting_change_in_the_film_eV": -0.19}}}, "run_times": ["further relaxations at one charge, in r²SCAN at the searches' cutoff, in our DFT code, 2 runs (111 atoms): 143 to 165 s each on one H100.", "a stretch of the search for hops, in r²SCAN at the searches' cutoff, in our DFT code, 9 runs (111 atoms): 716 to 4,273 s each on one H100.", "searches for saddles and their ends with a learned potential, and not DFT, 6 runs (111 atoms): 445 to 738 s each on one shared H100.", "saddles from proposed paths, in r²SCAN at the searches' cutoff, in our DFT code, 3 runs (111 atoms): 199 to 276 s each on one H100.", "bands that could complete a lower chain, in r²SCAN at the searches' cutoff, in our DFT code, 2 runs (111 atoms): 70 to 121 s each on one H100.", "single points in r²SCAN, with the search for lower states, in our DFT code, 9 runs (110 to 111 atoms): 102 to 901 s each on 8 vCPUs (AMD EPYC 9755).", "single points in r²SCAN, then r²SCAN+rVV10, then PBEsol, with the search for lower states, in our DFT code, 4 runs (111 atoms): 224 to 436 s each on 8 vCPUs (AMD EPYC 9755).", "single points in HSE06, then DD-PBE0, with the search for lower states, in our DFT code, 4 runs (111 atoms): 33 to 40 s each on one H100.", "relaxations of the film with the guest taken out, in r²SCAN at the searches' cutoff, in our DFT code, 3 runs (110 atoms): 377 to 845 s each on 4 vCPUs (AMD EPYC 9755)."]}